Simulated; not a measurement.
{"formula": "CePdH4", "space_group": "Cmcm", "property": "band gap", "method": {"name": "HSE06, without phonons or spin–orbit coupling", "program": "dft", "known_error": "In our tests HSE06 closed several narrow gaps, of up to 0.3 eV, and an optical one of 0.75 eV. A zero can also be false where the real crystal has a lower symmetry."}, "notes": ["The run keeps the crystal's symmetry, so it could miss a gap that needs orbitals or charges to order.", "The remaining notes are on the crystal's structure and ground state.", "r²SCAN leaves the 4f electron of trivalent Ce at the Fermi level, which can make an insulator a metal. A partly filled 4f shell has several states in r²SCAN, and a calculation can end in one that is up to 0.1 eV per atom above the lowest.", "r²SCAN can give a metal moments that are too large, or that the real one lacks, and can choose the wrong order."], "caution": "The crystal's structure or ground state is in some doubt; see the notes after the results.", "values": {"band_gap_eV": 0.0}, "structure": {"cell": {"a": 3.906, "b": 12.353, "c": 5.134}, "sites": [["Ce", "4c", 0, 0.3635, 0.25], ["Pd", "4c", 0, 0.0943, 0.25], ["H", "4a", 0, 0, 0], ["H", "4c", 0, 0.5858, 0.25], ["H", "8f", 0, 0.1948, 0.5072]], "relaxed_in": "r²SCAN", "starting_structure": "a calculated one from the Alexandria database"}, "ground_state": {"method": "r²SCAN", "program": "dft", "energy_above_hull_meV_per_atom": 0, "band_gap_eV": 0.0, "magnetic_order": "antiferromagnetic"}, "notes_on_the_results": {"notes": ["The remaining notes are on the crystal's structure and ground state.", "In its magnetic order, a distortion shifts atoms by up to 0.02 Å, which is averaged out in the structure that is given."]}, "run_times": {"this_property": ["HSE06 single point with band energies, with its SCF unconverged (24 atoms, 84 k-points, bands at 12 k-points, spin-polarised): 3.6 min on 32 vCPUs (Intel Xeon).", "HSE06 single point with band energies, 2 runs (24 atoms, 84 k-points, bands at 12 k-points, spin-polarised): 19 to 49 min each on 32 vCPUs.", "PBEsol+U single point, 2 runs (24 atoms, 12 k-points, spin-polarised): 40 s to 2.0 min each on 4 vCPUs (Intel Xeon).", "PBEsol+U search for the lowest filling of the orbitals (24 atoms, 12 k-points, spin-polarised, light settings): 5.7 min on 4 vCPUs (Intel Xeon).", "Together these used 39 vCPU-hours."]}}